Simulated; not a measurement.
{"formula": "CeCuNTe", "space_group": "P4/nmm", "property": "band gap", "method": {"name": "HSE06, without phonons or spin–orbit coupling, but for the values that name the coupling", "program": "dft", "known_error": "In our three tests on gaps that end in an empty f level, HSE06 without spin–orbit coupling lay 0 to 1.1 eV above the measured optical gap."}, "notes": ["The change that spin–orbit coupling makes to the gap is from HSE06 made self-consistent with it.", "The remaining notes are on the crystal's structure and ground state.", "The ground state's two gaps alone don't show whether spin–orbit coupling has inverted the bands."], "values": {"band_gap_eV": 0.81, "gap_type": "indirect, but nearly direct", "valence_top_at": "Γ", "conduction_bottom_at": "Z", "least_direct_gap_eV": 0.82, "least_direct_gap_at": "Γ", "band_gap_with_spin_orbit_eV": 0.53, "gap_type_with_spin_orbit": "direct, or nearly so", "least_direct_gap_with_spin_orbit_eV": 0.53}, "structure": {"origin_choice": 2, "cell": {"a": 4.052, "c": 9.425}, "sites": [["Ce", "2c", 0.25, 0.25, 0.3848], ["Cu", "2a", 0.75, 0.25, 0], ["N", "2b", 0.75, 0.25, 0.5], ["Te", "2c", 0.25, 0.25, 0.8211]], "relaxed_in": "r²SCAN", "starting_structure": "a calculated one, made by putting other elements into a structure from the Materials Project or the Crystallography Open Database and relaxing it with the learned potential PET-OMat"}, "ground_state": {"method": "r²SCAN", "program": "dft", "energy_above_hull_meV_per_atom": 2, "band_gap_eV": 0.27, "band_gap_with_spin_orbit_eV": 0.11, "magnetic_order": "none"}, "run_times": {"this_property": ["HSE06 single point with band energies, 2 runs (8 atoms, 147 k-points): 1.9 min (bands at 5 k-points) and 1.9 min (bands at 7 k-points) on 16 vCPUs (AMD EPYC).", "HSE06 single point (8 atoms, 147 k-points): 37 s on 16 vCPUs (AMD EPYC).", "HSE06+SOC single point with band energies, 2 runs (8 atoms, 147 k-points): 4.0 min (bands at 5 k-points) and 7.0 min (bands at 1 k-point) on 32 vCPUs.", "Together these used 7.0 vCPU-hours."]}}